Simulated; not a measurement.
{"formula": "Cr4GeTe8", "space_group": "F-43m", "property": "surface energy and work function", "of": {"face": "(1 1 0)", "termination": "Te (out of CrTe2), with CrTe (out of CrTe2) at 0.29 Å and Cr2GeTe4 at 2.18 Å beneath it as cut"}, "method": {"name": "r²SCAN+rVV10 on a slab", "program": "dft", "known_error": "In our r²SCAN tests on four faces of Fe and Ni, work functions were 0.25 to 1.0 eV too low, and Fe's mean surface energy matched measurement; other magnets' are untested."}, "notes": ["The slab was started in the crystal's magnetic order, and no other was tried at the face.", "The surface stress is rough: in our test on one face of a metal, it went from 0.8 to 1.9 N/m with the mesh and the thickness.", "The moments are sizes, for each element's outermost atoms, however deep those lie. Each is within a sphere whose radius is about 0.4 of its atom's shortest bond, so a change in that bond at the face changes the value by that alone.", "The cut isn't flat, but goes round some atoms.", "The cut breaks 8.9 Cr–Te (2.79 Å) bonds per nm², for the two new faces together.", "The slab is bare and stoichiometric. A learned potential (PET-OMat) chose its cut and starting positions, from which r²SCAN+rVV10 relaxed it. A reconstruction may have been missed, and no other thickness was tried.", "The values leave out spin–orbit coupling.", "The remaining notes are on the crystal's structure and ground state.", "r²SCAN+rVV10 can give a metal moments that are too large, or that the real one lacks, and can choose the wrong order."], "structure": {"cell": {"a": 11.289}, "sites": [["Cr", "16e", 0.3823, 0.3823, 0.3823], ["Ge", "4a", 0, 0, 0], ["Te", "16e", 0.1371, 0.1371, 0.1371], ["Te", "16e", 0.6199, 0.6199, 0.6199]], "relaxed_in": "r²SCAN+rVV10", "starting_structure": "a calculated one, made by putting other elements into a structure from the Materials Project or the Crystallography Open Database and relaxing it with the learned potential PET-OMat", "slab": {"atoms": 39, "thickness_A": 12.0, "surface_cell": {"a": 7.98, "b": 11.29, "gamma": 90.0}}}, "values": {"surface_energy_J_per_m2": 0.56, "work_function_eV": 5.1, "tensile_surface_stress_averaged_over_directions_N_per_m": 0.7, "outer_atoms_move_out_from_slab_middle_A": {"Te": -0.11}, "moment_within_spheres_of_topmost_atoms_μB": {"Cr": 3.22}, "their_moment_within_spheres_in_the_crystal_μB": {"Cr": 3.1}}, "ground_state": {"method": "r²SCAN+rVV10", "program": "dft", "energy_above_hull_meV_per_atom": 39, "magnetic_order": "ferromagnetic"}, "notes_on_the_results": {"notes": ["Another cut of this face gives 0.68 J/m².", "The remaining notes are on the crystal's structure and ground state.", "The crystal's relaxation began in space group Imm2 with 13 atoms in the primitive cell, and ended within 0.03 Å of the higher symmetry of space group F-43m.", "Spin–orbit coupling takes the ground state's density of states at the Fermi level from 0.27 to 0.20 per eV per atom."]}, "run_times": {"this_property": ["The learned potential PET-OMat, first guess at the structure, which DFT may not use (13 atoms): 7 s on 4 vCPUs (AMD EPYC).", "The learned potential PET-OMat, screening and relaxations of candidate slabs, 3 runs (at most 96 atoms): from 75 s (1 face) to 1.8 min (7 faces) on 16 vCPUs (AMD EPYC), summing to 4.4 min.", "r²SCAN+rVV10 relaxation in a fixed cell, 5 runs (spin-polarised, cell with vacuum): from 69 s (26 atoms, 25 k-points, 5 steps) to 38 min (52 atoms, 15 k-points, 21 steps) on 16 vCPUs, summing to 51 min.", "r²SCAN+rVV10 single point, 9 runs (spin-polarised): from 64 s (13 atoms, 490 k-points) to 13 min (26 atoms, 280 k-points) on 16 vCPUs, summing to 38 min.", "Together these used 25 vCPU-hours.", "These runs were for 5 cuts of its faces together."]}}